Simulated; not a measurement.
{"formula": "AlNb3(PO4)6", "space_group": "R3", "property": "Seebeck coefficient against doping and temperature", "of": {"carriers": "holes"}, "method": {"name": "Boltzmann equation at a constant relaxation time, on HSE06's bands with spin–orbit coupling, as our own script fitted them to its levels and r²SCAN's", "program": "The DFT code and BoltzTraP2 26.3.1", "known_error": "In our only tests with gaps over 1 eV in r²SCAN, on three oxides and TiCoSb, whose gaps reach 2.2 eV, it fell short of all 14 measured coefficients, typically by a third."}, "notes": ["BoltzTraP2 interpolated the bands from 39 k-points that symmetry leaves distinct, and misses further points near the edges by about 4 meV.", "Each mass is that of one parabolic band with as many holes and the same conductivity or Seebeck coefficient.", "The values without an axis are for grains of all orientations side by side.", "While one sign of carrier conducts, the coefficient depends on how the relaxation time changes with energy, and not on its length. The second set of values has scattering in proportion to the density of states, which in doped crystals missed measurements by more, nearly always falling short, and sometimes had the wrong sign.", "Doping only moves the Fermi level in the static crystal's bands, which is crude at 10²¹ per cm³. Phonon drag and polarons are left out, and whether the crystal can be so doped or so heated isn't calculated.", "The remaining notes are on the crystal's structure and ground state.", "In a wide-gap oxide of Ti, V, Nb, Ta, Mo or W, the gap in r²SCAN is typically 0 to 15% below the measured edge of absorption, by our tests."], "caution": "Some of these results are doubtful; see the notes after them.", "structure": {"cell": {"a": 8.595, "c": 22.054}, "sites": [["Al", "3a", 0, 0, 0.0007], ["Nb", "3a", 0, 0, 0.2183], ["Nb", "3a", 0, 0, 0.4995], ["Nb", "3a", 0, 0, 0.7163], ["P", "9b", 0.0046, 0.728, 0.1048], ["P", "9b", 0.015, 0.2958, 0.6089], ["O", "9b", 0.0182, 0.1979, 0.2658], ["O", "9b", 0.0413, 0.8443, 0.0506], ["O", "9b", 0.0322, 0.2003, 0.5522], ["O", "9b", 0.036, 0.8299, 0.764], ["O", "9b", 0.1645, 0.697, 0.116], ["O", "9b", 0.1664, 0.4679, 0.3297], ["O", "9b", 0.164, 0.6919, 0.8302], ["O", "9b", 0.1802, 0.4722, 0.6181]], "relaxed_in": "r²SCAN", "starting_structure": "a calculated one from the Materials Project"}, "values": {"net_doping_per_cm3": [1e+18, 1e+19, 1e+20, 1e+21], "seebeck_coefficient_microvolt_per_K": {"300 K": [720, 522, 328, 155], "600 K": [795, 596, 398, 201], "900 K": [819, 621, 422, 222]}, "seebeck_coefficient_with_scattering_by_density_of_states_microvolt_per_K": {"300 K": [610, 412, 220, 74], "600 K": [734, 536, 339, 155], "900 K": [785, 586, 388, 195]}, "seebeck_coefficient_by_axis_microvolt_per_K": {"a": {"300 K": [704, 506, 312, 138], "600 K": [781, 583, 385, 188], "900 K": [811, 612, 414, 214]}, "c": {"300 K": [783, 585, 389, 203], "600 K": [826, 628, 429, 228], "900 K": [836, 638, 439, 237]}}, "conductivity_over_relaxation_time_1e18_per_ohm_m_s": {"300 K": [0.0033, 0.033, 0.32, 2.5], "600 K": [0.0019, 0.019, 0.19, 1.7], "900 K": [0.0014, 0.014, 0.14, 1.3]}, "conductivity_over_relaxation_time_by_axis_1e18_per_ohm_m_s": {"a": {"300 K": [0.004, 0.039, 0.38, 2.8], "600 K": [0.002, 0.02, 0.2, 1.8], "900 K": [0.0014, 0.014, 0.14, 1.3]}, "c": {"300 K": [0.002, 0.02, 0.2, 2.0], "600 K": [0.0017, 0.017, 0.17, 1.7], "900 K": [0.0014, 0.014, 0.14, 1.4]}}, "fermi_level_below_the_valence_band_top_eV": {"300 K": [-0.15, -0.09, -0.03, 0.04], "600 K": [-0.38, -0.26, -0.14, -0.01], "900 K": [-0.61, -0.44, -0.26, -0.07]}, "conductivity_mass_in_electron_masses": {"300 K": [8.5, 8.5, 8.9, 11], "600 K": [15, 15, 15, 16], "900 K": [20, 20, 20, 22]}, "seebeck_mass_in_electron_masses": {"300 K": [5.8, 5.8, 5.9, 6.4], "600 K": [5.2, 5.2, 5.1, 4.8], "900 K": [4.2, 4.2, 4.1, 3.9]}, "highest_power_factor_over_relaxation_time_1e10_W_per_m_K2_s": {"300 K": 6.1, "600 K": 7.0, "900 K": 6.5}, "doping_at_that_power_factor_per_cm3": {"300 K": 8e+20, "600 K": 1e+21, "900 K": 1e+21}, "seebeck_coefficient_at_that_power_factor_microvolt_per_K": {"300 K": 169, "600 K": 201, "900 K": 222}, "gap_of_these_bands_eV": 4.49}, "ground_state": {"method": "r²SCAN", "program": "dft", "energy_above_hull_meV_per_atom": 0, "magnetic_order": "none"}, "notes_on_the_results": {"notes": ["The holes are so heavy that they may hop rather than move in bands, which the calculation assumes.", "The bands are r²SCAN's, corrected by a fit to HSE06's own levels at 23 k-points. Near the edges the fit misses a point that is left out of it by about 2 meV, on average.", "The bands have a gap of 4.49 eV, against a gap of 3.39 eV in r²SCAN with spin–orbit coupling.", "Within 0.3 eV of their top, the valence bands have maxima at Γ (one valley) and at Γ (one valley, shared by 2 bands, 0.06 eV lower).", "The highest power factor is sought among the dopings of 10¹⁷ to 10²¹ per cm³ that give the coefficient the carriers' own sign, and leave the Fermi level within 0.5 eV of the gap. At 600 and 900 K it is still rising at one of those limits."]}, "run_times": {"this_property": ["r²SCAN+SOC single point with band energies, 4 runs (34 atoms, 25 k-points): from 13 s (bands at 4 k-points) to 64 s (bands at 31 k-points) on 16 vCPUs, summing to 2.5 min.", "Gaussian-process model of a hybrid's correction to the bands, 3 runs: 1 s each on 4 vCPUs (Intel Xeon), summing to 3 s.", "HSE06+SOC single point with band energies, 3 runs (34 atoms, 2×2×2 k-mesh, light settings): from 84 s (bands at 1 k-point) to 6.2 min (bands at 9 k-points) on 32 vCPUs (Intel Xeon), summing to 12 min.", "BoltzTraP2, band interpolation and Boltzmann transport (34 atoms, 46 bands, 39 irreducible k-points): 7 s on 4 vCPUs (Intel Xeon).", "BoltzTraP2, band interpolation and search for valleys (34 atoms, 46 bands, 39 irreducible k-points): 2 s on 4 vCPUs (Intel Xeon).", "Together these used 7.2 vCPU-hours."]}}